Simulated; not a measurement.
{"formula": "Zr5C4", "space_group": "R-3m", "property": "surface energy and work function", "of": {"face": "(1 0 -1 4)", "termination": "Zr (out of ZrC), with C (out of ZrC) at 0.61 Å, Zr (out of ZrC) at 1.13 Å, C (out of ZrC) at 1.71 Å and Zr at 2.26 Å beneath it as cut"}, "method": {"name": "r²SCAN on a slab", "program": "dft", "known_error": "In our r²SCAN tests on four faces of Fe and Ni, work functions were 0.25 to 1.0 eV too low, and Fe's mean surface energy matched measurement; other magnets' are untested."}, "notes": ["The slab was started in the crystal's magnetic order, and no other was tried at the face.", "The surface stress is rough: in our test on one face of a metal, it went from 0.8 to 1.9 N/m with the mesh and the thickness.", "The cut isn't flat, but goes round some atoms.", "The cut breaks 46.8 Zr–Zr (3.27 to 3.51 Å) and 17.0 Zr–C (2.25 to 2.44 Å) bonds per nm², for the two new faces together.", "The slab is bare and stoichiometric. A learned potential (PET-OMat) chose its cut and starting positions, from which r²SCAN relaxed it. A reconstruction may have been missed, and no other thickness was tried."], "caution": "Some of these results are doubtful; see the notes after them.", "structure": {"cell": {"a": 3.348, "c": 40.501}, "sites": [["Zr", "3a", 0, 0, 0], ["Zr", "6c", 0, 0, 0.2028], ["Zr", "6c", 0, 0, 0.3986], ["C", "6c", 0, 0, 0.1021], ["C", "6c", 0, 0, 0.2995]], "relaxed_in": "r²SCAN", "starting_structure": "a calculated one, made by putting other elements into a structure from the Materials Project or the Crystallography Open Database and relaxing it with the learned potential PET-OMat", "slab": {"atoms": 36, "thickness_A": 11.1, "surface_cell": {"a": 3.35, "b": 14.04, "gamma": 90.0}}}, "values": {"surface_energy_J_per_m2": 2.16, "work_function_eV": 3.53, "tensile_surface_stress_averaged_over_directions_N_per_m": -1.9, "outer_atoms_move_out_from_slab_middle_A": {"Zr": -1.03}}, "ground_state": {"method": "r²SCAN", "program": "dft", "energy_above_hull_meV_per_atom": 51, "magnetic_order": "ferromagnetic", "kind_of_order_is_decided_in_this_method": false}, "notes_on_the_results": {"notes": ["Relaxing moves Zr atoms by up to 1.1 Å, so the values are of a face that has rearranged, and may no longer end as it was cut.", "The remaining notes are on the crystal's structure and ground state.", "The magnetic order is undecided, since the lowest states are too close to rank with confidence. DFT often gives a metal weak moments that the real one lacks, so this one's may not be real."]}, "run_times": {"this_property": ["The learned potential PET-OMat, first guess at the structure, which DFT may not use (9 atoms): 10 s on 4 vCPUs (Intel Xeon).", "The learned potential PET-OMat, screening and relaxations of candidate slabs, 3 runs (at most 96 atoms): from 44 s (1 face) to 90 s (14 faces) on 16 vCPUs, summing to 3.0 min.", "r²SCAN relaxation in a fixed cell (9 atoms, 121 k-points, spin-polarised, cell with vacuum, 4 steps): 12 s on 4 vCPUs (AMD EPYC 9R45).", "r²SCAN single point, 2 runs (9 atoms, spin-polarised): 25 s (289 k-points, cell with vacuum) and 95 s (1,445 k-points) on 4 vCPUs (Intel Xeon).", "r²SCAN relaxation in a fixed cell, 2 runs (36 atoms, 33 k-points, spin-polarised, cell with vacuum): 6.6 min (14 steps) and 6.7 min (7 steps) on 16 vCPUs (AMD EPYC).", "r²SCAN single point, 4 runs (spin-polarised): from 72 s (9 atoms, 1,632 k-points) to 2.7 min (36 atoms, 68 k-points, cell with vacuum) on 16 vCPUs (AMD EPYC), summing to 7.4 min.", "Together these used 6.5 vCPU-hours.", "These runs were for 3 cuts of its faces together."]}}